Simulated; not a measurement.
{"material": "amorphous SiO₂/largely crystalline HfO₂ with an oxide layer of 75% Ac and 25% Ga", "family": "dipole layers between amorphous silica and largely crystalline hafnia", "design": {"dopant": "Ac", "codopant": "Ga", "share": 25}, "added_cations_1e14_per_cm2": {"Ac": 5.44, "Ga": 1.81}, "method": "Learned potentials made this structure. NEP89 quenched the two films, and PET-MAD relaxed them, and then, with every mass set to 25 u, melted the middle of the stack at 5000 K, held it at 3200 K for 4.5 ps, cooled it to 1400 K in 9 ps and then to 100 K, and relaxed it. r²SCAN at 500 eV (PAW, Γ point, dipole correction) then relaxed it for up to 12 steps, towards 0.12 eV/Å. Atoms tagged 0 stayed where the potentials put them, and those tagged 2 moved as one body. The undoped stacks' and crystalline oxides' values were calculated beforehand in the DFT code, with the same PAW files. A threshold shift is the vacuum step of a blank, which is the same stack with a layer of HfO₂, less this stack's.", "check_against_measurements": "This method missed its check: for six elements, differences between mean shifts were 0.32 V off, where 0.25 was allowed and predicting no change gives 0.44. That supports a large change's direction, and not its size. The other quantities are unchecked. No measured shift was compared for Ac. No measured shift was compared for Ga.", "limits": "There is no silicon channel, gate metal or fixed charge, and the layer was put at the interface by hand. The potentials have no explicit long-range electrostatics. PET-MAD's energies favour large dipoles more than r²SCAN's do, so it probably exaggerates differences between layers. The slab's free faces can set its gap. The melt's height is fixed by an assumed volume for each oxide, which the added thickness mostly repeats.", "note": "This is one small glass. Its step scatters from glass to glass by 0.6 to 1.2 V, depending on the layer, so only the mean of many is a prediction. A state's shares are as the DFT code divides it among the atoms, and another division would give other shares.", "zero_of_the_shifts": "The blank only adds HfO₂ to HfO₂, which should shift nothing, yet its vacuum step lies 0.26 ± 0.05 V from that of the stack with no layer, for an unknown cause. So the zero of these shifts is unsure by about that much, and those from the blank were mostly more negative than the measured ones.", "threshold_shift_of_all_cells_V": {"mean": -0.491, "standard_error": 0.072, "cells": 126, "mean_from_the_stack_with_no_layer": -0.238}, "r2SCAN": {"vacuum_step_hafnia_less_silica_eV": -1.517, "slab_gap_eV": 3.875, "highest_filled_state_shares": {"Si": 0.02, "O": 0.94, "Hf": 0.0, "Ac": 0.04, "Ga": 0.0}, "lowest_empty_state_shares": {"Si": 0.0, "O": 0.41, "Hf": 0.57, "Ac": 0.01, "Ga": 0.02}, "threshold_shift_V": -0.504, "largest_force_left_eV_per_angstrom": 0.108, "dopants": {"Ac": {"effective_coordination_number": 5.28, "oxygen_bond_angstrom": 2.519, "share_of_its_oxygens_on_Si": 0.57, "share_of_its_oxygens_on_Hf": 0.53}, "Ga": {"effective_coordination_number": 3.91, "oxygen_bond_angstrom": 1.865, "share_of_its_oxygens_on_Si": 0.25, "share_of_its_oxygens_on_Hf": 0.75}}, "Si_O_Si_bridges": 40, "oxygens_on_one_Si": 16, "O_O_bonds": 0}, "structure_from_the_learned_potentials": {"cell_angstrom": [10.5, 10.5, 30.0], "elements": "Si O O Si O O Si O O O O O O O O O O O Si Si O Si O O O O Si Si O O Si O O Si Si O Si O Si Si O O O O Si Si O O O O O O O Si Si O O O Si Si Si O O Si O O O Si O O O Si O Hf Hf O Hf O O O Hf O O Hf O O O O O O Hf Hf Hf O O O O Hf O Hf Hf O O Hf Hf O O Hf O Hf Hf O Hf O Hf O Hf O O O O O Hf O O Hf O O O Hf O O O O O O O O O O O Hf O Hf O O Ac O Ac Ga Ac Ac O O O O O O Ac Ac Ga O O O", "tags": "11011001011100100110111101100100010001010000011110010010001101101000101011122212211221222112121122221112122112222112111122112212112121122122111211111111111111111111", "positions_angstrom": [[7.961, 0.308, 11.707], [3.704, 6.866, 9.898], [6.627, 9.704, 5.638], [0.632, 0.418, 11.603], [8.094, 3.993, 12.917], [6.718, 4.893, 7.832], [4.509, 2.993, 8.545], [5.863, 2.963, 9.436], [7.6, 8.615, 7.93], [6.04, 8.557, 15.117], [4.5, 7.974, 12.109], [7.525, 10.329, 10.152], [5.556, 5.339, 5.494], [1.045, 4.351, 6.155], [4.111, 9.588, 10.025], [8.348, 3.036, 8.495], [1.243, 9.675, 5.769], [7.546, 4.693, 10.443], [0.763, 6.014, 11.335], [0.204, 8.68, 6.545], [4.682, 10.448, 13.76], [3.358, 4.79, 15.589], [3.774, 9.595, 16.053], [9.673, 5.702, 11.742], [4.457, 6.346, 7.614], [1.444, 10.45, 12.915], [4.588, 8.094, 10.5], [7.862, 9.688, 6.715], [9.864, 2.401, 6.458], [1.358, 4.581, 10.735], [4.021, 10.445, 8.654], [7.293, 3.114, 6.047], [2.915, 6.08, 5.521], [0.725, 3.167, 10.16], [3.371, 5.82, 8.677], [4.822, 3.277, 6.965], [7.117, 3.914, 9.075], [9.54, 0.708, 11.804], [1.555, 5.878, 6.411], [8.782, 4.371, 11.478], [3.652, 4.265, 9.094], [3.831, 10.454, 5.534], [1.917, 5.953, 7.992], [3.85, 1.557, 8.744], [6.113, 4.17, 6.493], [5.132, 9.912, 15.213], [6.25, 7.989, 10.198], [1.521, 6.669, 12.573], [7.739, 9.51, 12.655], [1.891, 1.73, 6.387], [5.171, 9.845, 7.673], [9.521, 4.851, 15.016], [8.015, 0.734, 7.203], [0.844, 2.901, 6.891], [8.06, 4.42, 14.514], [9.223, 9.119, 6.037], [2.683, 10.059, 7.819], [0.941, 3.118, 8.505], [0.048, 8.473, 9.694], [7.549, 8.828, 9.542], [2.395, 0.167, 6.332], [0.733, 7.072, 10.094], [7.28, 3.17, 15.314], [8.362, 2.306, 7.024], [0.708, 9.665, 10.549], [4.749, 7.971, 5.615], [0.517, 7.113, 6.153], [4.431, 6.442, 6.0], [8.959, 8.194, 10.051], [0.293, 8.938, 8.152], [1.258, 1.782, 10.847], [5.069, 9.499, 6.074], [2.738, 5.724, 18.83], [6.44, 2.22, 20.354], [9.47, 0.354, 18.74], [3.728, 9.133, 22.686], [4.845, 7.384, 22.975], [6.21, 0.381, 24.447], [5.282, 5.806, 18.862], [3.726, 5.638, 22.686], [4.843, 0.383, 22.972], [8.249, 1.757, 19.646], [1.03, 7.606, 16.016], [7.509, 9.127, 24.076], [3.728, 2.135, 22.684], [10.359, 7.397, 20.839], [8.978, 5.63, 22.687], [6.254, 2.127, 22.489], [8.653, 0.377, 24.498], [8.809, 7.072, 17.067], [9.075, 7.372, 19.097], [2.26, 9.131, 24.08], [1.276, 5.687, 20.373], [3.404, 3.885, 24.499], [5.832, 0.76, 15.937], [1.746, 4.737, 16.062], [8.653, 3.876, 24.496], [4.843, 3.886, 22.972], [8.658, 7.379, 24.504], [7.505, 2.126, 24.073], [10.417, 5.887, 16.571], [7.601, 3.853, 20.784], [2.772, 2.385, 18.469], [2.257, 2.134, 24.075], [3.838, 7.332, 19.327], [0.961, 3.884, 24.448], [8.98, 9.127, 22.686], [1.276, 9.135, 20.414], [5.079, 3.811, 20.616], [10.097, 7.379, 22.978], [10.093, 3.878, 22.973], [1.008, 9.122, 22.495], [7.508, 5.628, 24.076], [10.412, 0.266, 20.743], [6.438, 9.001, 20.341], [3.409, 7.386, 24.506], [1.516, 2.075, 20.363], [8.053, 5.464, 18.982], [0.157, 2.128, 18.899], [5.521, 0.372, 20.617], [6.256, 9.125, 22.491], [6.216, 7.379, 24.449], [3.864, 4.054, 18.885], [2.404, 3.898, 20.501], [6.211, 3.882, 24.447], [2.257, 5.634, 24.079], [10.489, 8.959, 18.734], [1.004, 2.127, 22.491], [5.948, 2.316, 18.31], [9.114, 3.671, 19.317], [6.255, 5.629, 22.491], [2.496, 0.32, 20.322], [1.006, 5.628, 22.493], [10.378, 4.047, 20.782], [2.429, 7.407, 20.775], [3.404, 0.385, 24.497], [8.977, 2.126, 22.683], [9.788, 4.044, 17.434], [0.966, 7.378, 24.454], [0.962, 0.383, 24.448], [8.02, 9.437, 19.161], [6.597, 5.58, 20.419], [5.115, 7.394, 20.903], [10.094, 0.378, 22.973], [5.32, 8.658, 18.659], [6.992, 1.505, 12.141], [6.74, 7.572, 12.911], [9.691, 3.273, 10.739], [2.522, 8.426, 13.747], [7.056, 1.928, 16.78], [4.002, 0.318, 18.174], [0.71, 2.46, 16.444], [7.622, 7.346, 20.576], [3.949, 6.295, 15.292], [8.719, 1.225, 17.05], [4.262, 4.299, 16.902], [3.649, 3.666, 14.449], [0.196, 6.113, 18.676], [6.088, 6.566, 16.592], [5.392, 2.21, 13.601], [1.219, 8.916, 17.222], [7.061, 5.705, 14.592], [0.967, 0.205, 17.09], [2.551, 8.76, 18.575]]}, "structure_after_r2SCAN": {"cell_angstrom": [10.5, 10.5, 30.0], "elements": "Si O O Si O O Si O O O O O O O O O O O Si Si O Si O O O O Si Si O O Si O O Si Si O Si O Si Si O O O O Si Si O O O O O O O Si Si O O O Si Si Si O O Si O O O Si O O O Si O Hf Hf O Hf O O O Hf O O Hf O O O O O O Hf Hf Hf O O O O Hf O Hf Hf O O Hf Hf O O Hf O Hf Hf O Hf O Hf O Hf O O O O O Hf O O Hf O O O Hf O O O O O O O O O O O Hf O Hf O O Ac O Ac Ga Ac Ac O O O O O O Ac Ac Ga O O O", "tags": "11011001011100100110111101100100010001010000011110010010001101101000101011122212211221222112121122221112122112222112111122112212112121122122111211111111111111111111", "positions_angstrom": [[7.992, 0.414, 11.569], [3.716, 6.871, 9.885], [6.627, 9.704, 5.638], [0.644, 0.473, 11.573], [8.12, 3.951, 12.789], [6.718, 4.893, 7.832], [4.509, 2.993, 8.545], [5.86, 2.973, 9.435], [7.6, 8.615, 7.93], [6.214, 8.614, 14.825], [4.648, 7.914, 12.069], [7.575, 10.384, 10.024], [5.556, 5.339, 5.494], [1.045, 4.351, 6.155], [4.123, 9.58, 10.018], [8.348, 3.036, 8.495], [1.243, 9.675, 5.769], [7.561, 4.754, 10.385], [0.77, 6.025, 11.316], [0.204, 8.68, 6.545], [4.751, 10.516, 13.546], [3.428, 4.827, 15.359], [3.95, 9.527, 15.821], [9.66, 5.74, 11.675], [4.457, 6.346, 7.614], [1.397, 10.552, 12.916], [4.638, 8.085, 10.48], [7.862, 9.688, 6.715], [9.864, 2.401, 6.458], [1.383, 4.605, 10.713], [4.021, 10.445, 8.654], [7.293, 3.114, 6.047], [2.915, 6.08, 5.521], [0.76, 3.192, 10.143], [3.371, 5.82, 8.677], [4.822, 3.277, 6.965], [7.117, 3.914, 9.075], [9.564, 0.834, 11.677], [1.555, 5.878, 6.411], [8.805, 4.391, 11.39], [3.652, 4.265, 9.094], [3.831, 10.454, 5.534], [1.917, 5.953, 7.992], [3.85, 1.557, 8.744], [6.113, 4.17, 6.493], [5.275, 9.938, 14.947], [6.282, 8.006, 10.111], [1.507, 6.631, 12.569], [7.819, 9.645, 12.543], [1.891, 1.73, 6.387], [5.171, 9.845, 7.673], [9.724, 4.745, 14.743], [8.015, 0.734, 7.203], [0.844, 2.901, 6.891], [8.197, 4.42, 14.361], [9.223, 9.119, 6.037], [2.683, 10.059, 7.819], [0.941, 3.118, 8.505], [0.064, 8.496, 9.705], [7.578, 8.86, 9.518], [2.395, 0.167, 6.332], [0.754, 7.095, 10.082], [7.367, 3.227, 15.154], [8.362, 2.306, 7.024], [0.72, 9.695, 10.54], [4.749, 7.971, 5.615], [0.517, 7.113, 6.153], [4.431, 6.442, 6.0], [8.971, 8.215, 10.072], [0.293, 8.938, 8.152], [1.319, 1.822, 10.824], [5.069, 9.499, 6.074], [2.989, 5.81, 18.554], [6.707, 2.279, 20.043], [9.76, 0.423, 18.374], [4.028, 9.199, 22.374], [5.145, 7.451, 22.663], [6.51, 0.448, 24.135], [5.525, 5.866, 18.613], [4.026, 5.705, 22.375], [5.143, 0.45, 22.66], [8.489, 1.808, 19.295], [1.196, 7.684, 15.766], [7.809, 9.194, 23.764], [4.028, 2.202, 22.373], [10.615, 7.452, 20.542], [9.278, 5.697, 22.375], [6.554, 2.194, 22.177], [8.953, 0.444, 24.186], [8.999, 7.142, 16.796], [9.302, 7.447, 18.792], [2.56, 9.198, 23.768], [1.523, 5.763, 20.052], [3.704, 3.952, 24.187], [5.955, 0.762, 15.734], [1.859, 4.82, 15.914], [8.953, 3.942, 24.184], [5.143, 3.953, 22.661], [8.958, 7.446, 24.192], [7.805, 2.193, 23.761], [10.58, 5.937, 16.294], [7.867, 3.892, 20.49], [3.051, 2.45, 18.272], [2.557, 2.2, 23.763], [4.073, 7.409, 19.073], [1.261, 3.95, 24.137], [9.28, 9.194, 22.374], [1.525, 9.216, 20.103], [5.349, 3.871, 20.352], [10.397, 7.446, 22.666], [10.393, 3.945, 22.661], [1.308, 9.189, 22.184], [7.808, 5.695, 23.764], [10.669, 0.342, 20.425], [6.706, 9.078, 20.016], [3.709, 7.452, 24.194], [1.774, 2.173, 19.999], [8.34, 5.528, 18.744], [0.391, 2.223, 18.556], [5.786, 0.436, 20.338], [6.556, 9.192, 22.18], [6.516, 7.446, 24.137], [4.119, 4.126, 18.62], [2.674, 4.0, 20.225], [6.511, 3.949, 24.135], [2.557, 5.701, 23.767], [10.73, 9.0, 18.446], [1.304, 2.194, 22.179], [6.124, 2.403, 18.042], [9.374, 3.715, 19.022], [6.556, 5.696, 22.179], [2.737, 0.384, 20.026], [1.306, 5.694, 22.181], [10.662, 4.091, 20.483], [2.678, 7.487, 20.507], [3.704, 0.452, 24.185], [9.277, 2.193, 22.371], [9.918, 4.106, 17.129], [1.266, 7.445, 24.142], [1.262, 0.45, 24.136], [8.292, 9.512, 18.867], [6.874, 5.637, 20.116], [5.378, 7.475, 20.616], [10.394, 0.444, 22.662], [5.556, 8.723, 18.38], [7.022, 1.632, 11.885], [7.05, 7.575, 12.68], [9.718, 3.311, 10.656], [2.652, 8.402, 13.641], [7.212, 1.938, 16.522], [4.227, 0.386, 17.886], [0.73, 2.52, 15.917], [7.867, 7.422, 20.275], [3.988, 6.298, 14.912], [8.894, 1.259, 16.716], [4.447, 4.467, 16.63], [3.55, 3.577, 14.334], [0.429, 6.163, 18.365], [6.115, 6.647, 16.296], [5.411, 2.29, 13.387], [1.44, 9.006, 16.941], [7.294, 5.764, 14.432], [1.083, 0.297, 16.877], [2.774, 8.816, 18.294]]}, "run_times": ["melt and quench of 2 cells with the learned potential PET-MAD, 64 runs (164 atoms): 3,773 to 7,438 s each on 4 vCPUs (AMD EPYC).", "r²SCAN relaxation, 128 runs (164 atoms): 340 to 8,489 s each on 16 vCPUs (AMD EPYC, Intel Xeon).", "HSE06 single point, 4 runs (164 atoms): 819 to 1,460 s each on 16 vCPUs (AMD EPYC)."]}